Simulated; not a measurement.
{"material": "amorphous Sn₀.₆Hf₀.₄O₂ on 4H-SiC", "family": "amorphous insulators on GaN and silicon carbide", "design": {"channel": "4H-SiC", "host": "Sn", "guest": "Hf", "share": 0.4, "nitrogen": 0}, "what": "one periodic stack of amorphous Sn₀.₆Hf₀.₄O₂ and 4H-SiC(0001), with two interfaces", "formula": "Hf13Sn20C120H24O78Si120", "method": "Quenched from the melt with the learned potential PET-MAD, and partly relaxed in r²SCAN with the channel's inner planes held. The barriers use this stack's line-up, HSE06 edges for the channel, and dielectric-dependent PBE0 edges for the vibrating glass. The channel is two mirrored halves, whose backs are capped with hydrogen and face each other across a gap.", "check_against_measurements": {"summary": "Barriers for holes were compared with 18 photoemission values from three groups, mostly of simple oxides on GaN. A change of insulator within one group's values was 0.63 eV off, against 1.03 eV for predicting no change, but among the metal oxides alone it was hardly better than predicting no change. Barriers for electrons failed the same check (1.6 eV off, no better than no change), and oxynitrides, the interface's own dipole and the other properties are unchecked.", "properties": {"barrier for holes": {"bar": "missed, with an error in a change of 0.63 eV, where 0.5 was allowed and predicting no change gives 1.03", "least_change_taken_as_resolved": "0.65 eV"}}, "failed": {"barrier for electrons": "an error in a change of 1.63 eV, against a bar of 0.50 and 1.60 for predicting no change"}}, "known_limit": "Against 12 measured cases on GaN and SiC, ten of this method's conduction edges were within about 0.8 eV, as often high as low. MgO's was about 3 eV too low, and that of an oxide of Al and Ti 1.5 eV too high. So a change in the barrier for electrons between insulators was no better than predicting none.", "caveats": ["By our own rule, a cell is partly crystallised if its cations' strongest Bragg peak is over half a perfect crystal's. Glassy ones have 0.15 to 0.4 of it, and some lie between.", "The hybrid's gaps of these glasses can miss those of real films by about 2 eV either way. Silica's is 9.9 eV against a measured 8.9 (Afanas'ev and Stesmans, 2000), and MgO's barriers on GaN are 2.3 eV for holes and 0.1 for electrons, against a measured 1.2 and 2.8 (Supardan and colleagues, 2019)."], "quench_ps": 13.8, "partly_crystallised": false, "strongest_bragg_peak_of_the_cations": 0.341, "barriers_ev": {"electrons": -0.991, "holes": 2.008}, "r2scan_gap_at_one_k_point_ev": 1.489, "largest_force_left_ev_angstrom": 0.098, "structure_from_learned_potential": {"lattice_angstrom": [[9.228, 5.328, 0.0], [-9.228, 5.328, 0.0], [0.0, 0.0, 43.902]], "sites_fractional": [["Si", 0.9963, 0.4961, 0.6247], ["Si", 0.1619, 0.8285, 0.6234], ["Si", 0.9978, 0.0001, 0.6231], ["Si", 0.161, 0.3307, 0.6235], ["Si", 0.3308, 0.6674, 0.6254], ["Si", 0.3274, 0.1671, 0.626], ["Si", 0.4998, 0.5011, 0.6261], ["Si", 0.6656, 0.8316, 0.6253], ["Si", 0.4954, 0.9994, 0.6249], ["Si", 0.6635, 0.3317, 0.6253], ["Si", 0.8324, 0.6682, 0.6265], ["Si", 0.8282, 0.1644, 0.6232], ["C", 0.1635, 0.6631, 0.6097], ["C", 0.3293, 0.9995, 0.6107], ["C", 0.1635, 0.166, 0.6093], ["C", 0.3316, 0.4998, 0.6112], ["C", 0.499, 0.8337, 0.6108], ["C", 0.4968, 0.3326, 0.6112], ["C", 0.666, 0.6659, 0.6107], ["C", 0.8306, 0.9987, 0.6098], ["C", 0.6622, 0.1651, 0.6099], ["C", 0.831, 0.5007, 0.6113], ["C", 0.9971, 0.8322, 0.6101], ["C", 0.9952, 0.331, 0.6093], ["Si", 0.1661, 0.6658, 0.567], ["Si", 0.3328, 0.0003, 0.5674], ["Si", 0.1664, 0.1666, 0.5668], ["Si", 0.3334, 0.5002, 0.5676], ["Si", 0.4999, 0.8334, 0.5675], ["Si", 0.4993, 0.3333, 0.5678], ["Si", 0.6666, 0.6663, 0.5675], ["Si", 0.8327, 0.9997, 0.5668], ["Si", 0.6656, 0.1663, 0.567], ["Si", 0.8328, 0.5004, 0.5677], ["Si", 0.9991, 0.8327, 0.567], ["Si", 0.9991, 0.333, 0.5667], ["C", 0.1667, 0.5, 0.5527], ["C", 0.3333, 0.8333, 0.5527], ["C", 0.1667, 1.0, 0.5527], ["C", 0.3333, 0.3333, 0.5527], ["C", 0.5, 0.6667, 0.5527], ["C", 0.5, 0.1667, 0.5527], ["C", 0.6667, 0.5, 0.5527], ["C", 0.8333, 0.8333, 0.5527], ["C", 0.6667, 1.0, 0.5527], ["C", 0.8333, 0.3333, 0.5527], ["C", 0.0, 0.6667, 0.5527], ["C", 0.0, 0.1667, 0.5527], ["Si", 0.1667, 0.5, 0.5095], ["Si", 0.3333, 0.8333, 0.5095], ["Si", 0.1667, 1.0, 0.5095], ["Si", 0.3333, 0.3333, 0.5095], ["Si", 0.5, 0.6667, 0.5095], ["Si", 0.5, 0.1667, 0.5095], ["Si", 0.6667, 0.5, 0.5095], ["Si", 0.8333, 0.8333, 0.5095], ["Si", 0.6667, 1.0, 0.5095], ["Si", 0.8333, 0.3333, 0.5095], ["Si", 0.0, 0.6667, 0.5095], ["Si", 0.0, 0.1667, 0.5095], ["C", 0.1667, 0.6667, 0.4951], ["C", 0.3333, 0.0, 0.4951], ["C", 0.1667, 0.1667, 0.4951], ["C", 0.3333, 0.5, 0.4951], ["C", 0.5, 0.8333, 0.4951], ["C", 0.5, 0.3333, 0.4951], ["C", 0.6667, 0.6667, 0.4951], ["C", 0.8333, 0.0, 0.4951], ["C", 0.6667, 0.1667, 0.4951], ["C", 0.8333, 0.5, 0.4951], ["C", 0.0, 0.8333, 0.4951], ["C", 0.0, 0.3333, 0.4951], ["Si", 0.1667, 0.6667, 0.4521], ["Si", 0.3333, 0.0, 0.4521], ["Si", 0.1667, 0.1667, 0.4521], ["Si", 0.3333, 0.5, 0.4521], ["Si", 0.5, 0.8333, 0.4521], ["Si", 0.5, 0.3333, 0.4521], ["Si", 0.6667, 0.6667, 0.4521], ["Si", 0.8333, 0.0, 0.4521], ["Si", 0.6667, 0.1667, 0.4521], ["Si", 0.8333, 0.5, 0.4521], ["Si", 0.0, 0.8333, 0.4521], ["Si", 0.0, 0.3333, 0.4521], ["C", 1.0, 0.5, 0.4379], ["C", 0.1667, 0.8333, 0.4379], ["C", 0.0, 0.0, 0.4379], ["C", 0.1667, 0.3333, 0.4379], ["C", 0.3333, 0.6667, 0.4379], ["C", 0.3333, 0.1667, 0.4379], ["C", 0.5, 0.5, 0.4379], ["C", 0.6667, 0.8333, 0.4379], ["C", 0.5, 1.0, 0.4379], ["C", 0.6667, 0.3333, 0.4379], ["C", 0.8333, 0.6667, 0.4379], ["C", 0.8333, 0.1667, 0.4379], ["Si", 1.0, 0.5, 0.3948], ["Si", 0.1667, 0.8333, 0.3948], ["Si", 0.0, 0.0, 0.3948], ["Si", 0.1667, 0.3333, 0.3948], ["Si", 0.3333, 0.6667, 0.3948], ["Si", 0.3333, 0.1667, 0.3948], ["Si", 0.5, 0.5, 0.3948], ["Si", 0.6667, 0.8333, 0.3948], ["Si", 0.5, 1.0, 0.3948], ["Si", 0.6667, 0.3333, 0.3948], ["Si", 0.8333, 0.6667, 0.3948], ["Si", 0.8333, 0.1667, 0.3948], ["C", 0.1667, 0.6667, 0.3804], ["C", 0.3333, 0.0, 0.3804], ["C", 0.1667, 0.1667, 0.3804], ["C", 0.3333, 0.5, 0.3804], ["C", 0.5, 0.8333, 0.3804], ["C", 0.5, 0.3333, 0.3804], ["C", 0.6667, 0.6667, 0.3804], ["C", 0.8333, 0.0, 0.3804], ["C", 0.6667, 0.1667, 0.3804], ["C", 0.8333, 0.5, 0.3804], ["C", 0.0, 0.8333, 0.3804], ["C", 0.0, 0.3333, 0.3804], ["H", 0.1667, 0.6667, 0.3561], ["H", 0.3333, 0.0, 0.3561], ["H", 0.1667, 0.1667, 0.3561], ["H", 0.3333, 0.5, 0.3561], ["H", 0.5, 0.8333, 0.3561], ["H", 0.5, 0.3333, 0.3561], ["H", 0.6667, 0.6667, 0.3561], ["H", 0.8333, 0.0, 0.3561], ["H", 0.6667, 0.1667, 0.3561], ["H", 0.8333, 0.5, 0.3561], ["H", 0.0, 0.8333, 0.3561], ["H", 0.0, 0.3333, 0.3561], ["Si", 0.9991, 0.5004, 0.0013], ["Si", 0.1686, 0.8354, 1.0], ["Si", 0.999, 0.0004, 0.9984], ["Si", 0.1627, 0.3314, 0.9993], ["Si", 0.3312, 0.6664, 0.9991], ["Si", 0.3336, 0.1687, 0.0005], ["Si", 0.4984, 0.5009, 0.9995], ["Si", 0.6674, 0.8344, 0.9988], ["Si", 0.4996, 0.0025, 0.9998], ["Si", 0.6688, 0.3385, 0.9996], ["Si", 0.8351, 0.669, 0.0005], ["Si", 0.8309, 0.1681, 0.0006], ["C", 0.1658, 0.6679, 0.0143], ["C", 0.3329, 0.0018, 0.0145], ["C", 0.165, 0.1667, 0.0136], ["C", 0.3305, 0.4988, 0.0135], ["C", 0.4997, 0.8338, 0.0133], ["C", 0.5, 0.3351, 0.014], ["C", 0.6661, 0.6672, 0.0139], ["C", 0.8338, 0.0011, 0.0137], ["C", 0.6654, 0.1693, 0.0143], ["C", 0.8345, 0.5024, 0.0149], ["C", 0.0018, 0.8367, 0.0138], ["C", 0.9998, 0.3344, 0.0147], ["Si", 0.1666, 0.667, 0.0573], ["Si", 0.3332, 0.0003, 0.0574], ["Si", 0.1661, 0.1665, 0.057], ["Si", 0.3327, 0.4997, 0.0568], ["Si", 0.5002, 0.8333, 0.0567], ["Si", 0.5001, 0.3337, 0.0571], ["Si", 0.6663, 0.6667, 0.057], ["Si", 0.8335, 0.9999, 0.0569], ["Si", 0.6663, 0.1671, 0.0571], ["Si", 0.8334, 0.5003, 0.0575], ["Si", 0.0004, 0.8343, 0.057], ["Si", 0.0003, 0.3336, 0.0575], ["C", 0.1667, 0.5, 0.0716], ["C", 0.3333, 0.8333, 0.0716], ["C", 0.1667, 1.0, 0.0716], ["C", 0.3333, 0.3333, 0.0716], ["C", 0.5, 0.6667, 0.0716], ["C", 0.5, 0.1667, 0.0716], ["C", 0.6667, 0.5, 0.0716], ["C", 0.8333, 0.8333, 0.0716], ["C", 0.6667, 1.0, 0.0716], ["C", 0.8333, 0.3333, 0.0716], ["C", 0.0, 0.6667, 0.0716], ["C", 0.0, 0.1667, 0.0716], ["Si", 0.1667, 0.5, 0.1147], ["Si", 0.3333, 0.8333, 0.1147], ["Si", 0.1667, 1.0, 0.1147], ["Si", 0.3333, 0.3333, 0.1147], ["Si", 0.5, 0.6667, 0.1147], ["Si", 0.5, 0.1667, 0.1147], ["Si", 0.6667, 0.5, 0.1147], ["Si", 0.8333, 0.8333, 0.1147], ["Si", 0.6667, 1.0, 0.1147], ["Si", 0.8333, 0.3333, 0.1147], ["Si", 0.0, 0.6667, 0.1147], ["Si", 0.0, 0.1667, 0.1147], ["C", 0.1667, 0.6667, 0.1291], ["C", 0.3333, 0.0, 0.1291], ["C", 0.1667, 0.1667, 0.1291], ["C", 0.3333, 0.5, 0.1291], ["C", 0.5, 0.8333, 0.1291], ["C", 0.5, 0.3333, 0.1291], ["C", 0.6667, 0.6667, 0.1291], ["C", 0.8333, 0.0, 0.1291], ["C", 0.6667, 0.1667, 0.1291], ["C", 0.8333, 0.5, 0.1291], ["C", 0.0, 0.8333, 0.1291], ["C", 0.0, 0.3333, 0.1291], ["Si", 0.1667, 0.6667, 0.1721], ["Si", 0.3333, 0.0, 0.1721], ["Si", 0.1667, 0.1667, 0.1721], ["Si", 0.3333, 0.5, 0.1721], ["Si", 0.5, 0.8333, 0.1721], ["Si", 0.5, 0.3333, 0.1721], ["Si", 0.6667, 0.6667, 0.1721], ["Si", 0.8333, 0.0, 0.1721], ["Si", 0.6667, 0.1667, 0.1721], ["Si", 0.8333, 0.5, 0.1721], ["Si", 0.0, 0.8333, 0.1721], ["Si", 0.0, 0.3333, 0.1721], ["C", 1.0, 0.5, 0.1863], ["C", 0.1667, 0.8333, 0.1863], ["C", 0.0, 0.0, 0.1863], ["C", 0.1667, 0.3333, 0.1863], ["C", 0.3333, 0.6667, 0.1863], ["C", 0.3333, 0.1667, 0.1863], ["C", 0.5, 0.5, 0.1863], ["C", 0.6667, 0.8333, 0.1863], ["C", 0.5, 1.0, 0.1863], ["C", 0.6667, 0.3333, 0.1863], ["C", 0.8333, 0.6667, 0.1863], ["C", 0.8333, 0.1667, 0.1863], ["Si", 1.0, 0.5, 0.2294], ["Si", 0.1667, 0.8333, 0.2294], ["Si", 0.0, 0.0, 0.2294], ["Si", 0.1667, 0.3333, 0.2294], ["Si", 0.3333, 0.6667, 0.2294], ["Si", 0.3333, 0.1667, 0.2294], ["Si", 0.5, 0.5, 0.2294], ["Si", 0.6667, 0.8333, 0.2294], ["Si", 0.5, 1.0, 0.2294], ["Si", 0.6667, 0.3333, 0.2294], ["Si", 0.8333, 0.6667, 0.2294], ["Si", 0.8333, 0.1667, 0.2294], ["C", 0.1667, 0.6667, 0.2438], ["C", 0.3333, 0.0, 0.2438], ["C", 0.1667, 0.1667, 0.2438], ["C", 0.3333, 0.5, 0.2438], ["C", 0.5, 0.8333, 0.2438], ["C", 0.5, 0.3333, 0.2438], ["C", 0.6667, 0.6667, 0.2438], ["C", 0.8333, 0.0, 0.2438], ["C", 0.6667, 0.1667, 0.2438], ["C", 0.8333, 0.5, 0.2438], ["C", 0.0, 0.8333, 0.2438], ["C", 0.0, 0.3333, 0.2438], ["H", 0.1667, 0.6667, 0.2681], ["H", 0.3333, 0.0, 0.2681], ["H", 0.1667, 0.1667, 0.2681], ["H", 0.3333, 0.5, 0.2681], ["H", 0.5, 0.8333, 0.2681], ["H", 0.5, 0.3333, 0.2681], ["H", 0.6667, 0.6667, 0.2681], ["H", 0.8333, 0.0, 0.2681], ["H", 0.6667, 0.1667, 0.2681], ["H", 0.8333, 0.5, 0.2681], ["H", 0.0, 0.8333, 0.2681], ["H", 0.0, 0.3333, 0.2681], ["Sn", 0.5451, 0.6342, 0.8034], ["Sn", 0.9775, 0.7378, 0.872], ["O", 0.6639, 0.3235, 0.6621], ["O", 0.9372, 0.8795, 0.8905], ["O", 0.6827, 0.8388, 0.9619], ["O", 0.2248, 0.1319, 0.8175], ["O", 0.2975, 0.3592, 0.9051], ["O", 0.3281, 0.6815, 0.6622], ["O", 0.0005, 0.9989, 0.96], ["O", 0.4419, 0.6686, 0.8373], ["O", 0.1502, 0.8342, 0.8467], ["Hf", 0.9626, 0.3183, 0.9325], ["O", 0.4866, 0.6807, 0.7221], ["Sn", 0.0449, 0.6166, 0.7491], ["O", 0.0449, 0.3035, 0.8623], ["O", 0.0321, 0.1487, 0.7757], ["Sn", 0.4246, 0.3107, 0.8141], ["O", 0.7293, 0.1671, 0.8532], ["O", 0.3107, 0.2153, 0.7312], ["O", 0.9958, 0.9987, 0.6611], ["O", 0.4905, 0.4992, 0.9624], ["O", 0.6, 0.5023, 0.8225], ["Sn", 0.8662, 0.106, 0.8709], ["O", 0.1415, 0.9589, 0.7629], ["O", 0.308, 0.1706, 0.6625], ["O", 0.1599, 0.6393, 0.7104], ["O", 0.6551, 0.9984, 0.7078], ["Hf", 0.1972, 0.1996, 0.6965], ["O", 0.4937, 0.2373, 0.7786], ["O", 0.5269, 0.081, 0.9026], ["Hf", 0.9155, 0.9042, 0.7593], ["O", 0.1838, 0.8367, 0.9621], ["O", 0.173, 0.5886, 0.8414], ["O", 0.7974, 0.0127, 0.7533], ["O", 0.29, 0.3717, 0.8381], ["O", 0.1426, 0.3175, 0.6603], ["O", 0.3937, 0.4411, 0.7806], ["O", 0.1417, 0.3126, 0.9613], ["O", 0.3174, 0.6577, 0.9624], ["Sn", 0.0834, 0.4261, 0.693], ["Hf", 0.4927, 0.5211, 0.9185], ["O", 0.84, 0.683, 0.6646], ["O", 0.7164, 0.203, 0.779], ["Sn", 0.8362, 0.004, 0.6914], ["O", 0.1528, 0.8133, 0.6607], ["Hf", 0.0858, 0.2189, 0.8191], ["O", 0.2628, 0.4175, 0.7077], ["O", 0.6786, 0.8313, 0.6625], ["O", 0.8676, 0.4925, 0.7758], ["O", 0.3112, 0.8278, 0.9101], ["Hf", 0.3327, 0.8326, 0.6923], ["Sn", 0.1746, 0.1781, 0.9314], ["O", 0.9268, 0.0394, 0.8364], ["Sn", 0.6663, 0.1802, 0.69], ["Sn", 0.3586, 0.016, 0.934], ["O", 0.7106, 0.6623, 0.9158], ["Hf", 0.6703, 0.3589, 0.7499], ["O", 0.8157, 0.3459, 0.9097], ["O", 0.9865, 0.3359, 0.8035], ["O", 0.7884, 0.8141, 0.7138], ["O", 0.027, 0.0094, 0.7154], ["Sn", 0.1671, 0.6627, 0.9355], ["O", 0.8355, 0.1825, 0.964], ["O", 0.9885, 0.4821, 0.6617], ["Hf", 0.8232, 0.8743, 0.9278], ["O", 0.5626, 0.9113, 0.7968], ["O", 0.2344, 0.9411, 0.7077], ["O", 0.8731, 0.5408, 0.8512], ["O", 0.8139, 0.1522, 0.661], ["O", 0.3797, 0.6757, 0.7772], ["O", 0.6784, 0.7559, 0.7714], ["O", 0.326, 0.1647, 0.9626], ["O", 0.4871, 0.0021, 0.6628], ["O", 0.1286, 0.693, 0.7914], ["Hf", 0.2463, 0.484, 0.8688], ["O", 0.1329, 0.4915, 0.9102], ["O", 0.9312, 0.8288, 0.8003], ["O", 1.0, 0.4969, 0.9627], ["O", 0.9858, 0.6522, 0.9129], ["O", 0.4085, 0.8931, 0.7364], ["Sn", 0.9793, 0.5108, 0.8171], ["O", 0.6778, 0.3574, 0.9629], ["Sn", 0.0159, 0.8335, 0.6918], ["Sn", 0.5793, 0.8685, 0.751], ["O", 0.4316, 0.6519, 0.8966], ["O", 0.2288, 0.0537, 0.9088], ["O", 0.5251, 0.2228, 0.8403], ["O", 0.4955, 0.0088, 0.963], ["O", 0.5405, 0.1847, 0.7227], ["Sn", 0.1423, 0.9211, 0.8073], ["O", 0.9531, 0.7223, 0.7318], ["O", 0.5066, 0.5081, 0.6632], ["O", 0.9686, 0.1396, 0.9137], ["O", 0.8481, 0.6777, 0.9636], ["O", 0.3528, 0.9647, 0.7969], ["Sn", 0.5741, 0.0937, 0.813], ["O", 0.0969, 0.4482, 0.7496], ["O", 0.592, 0.3988, 0.905], ["O", 0.9858, 0.2171, 0.7105], ["O", 0.6372, 0.4963, 0.7266], ["Hf", 0.3465, 0.0594, 0.7467], ["Sn", 0.4948, 0.8673, 0.888], ["Sn", 0.3198, 0.512, 0.7474], ["O", 0.8209, 0.3282, 0.7231], ["Hf", 0.3377, 0.7659, 0.8151], ["O", 0.7067, 0.9386, 0.897], ["Sn", 0.6258, 0.6319, 0.6968], ["Hf", 0.9063, 0.2333, 0.7594], ["O", 0.4532, 0.9211, 0.8483], ["Sn", 0.7833, 0.5155, 0.9321], ["Hf", 0.6375, 0.2622, 0.8804]]}, "structure_after_r2scan": {"lattice_angstrom": [[9.228, 5.328, 0.0], [-9.228, 5.328, 0.0], [0.0, 0.0, 43.902]], "sites_fractional": [["Si", 0.9989, 0.4962, 0.6245], ["Si", 0.1645, 0.8285, 0.6232], ["Si", 0.0005, 0.0003, 0.6228], ["Si", 0.164, 0.331, 0.623], ["Si", 0.3328, 0.667, 0.6249], ["Si", 0.3301, 0.1672, 0.6255], ["Si", 0.5022, 0.5011, 0.6258], ["Si", 0.6682, 0.8321, 0.6251], ["Si", 0.4983, 0.9994, 0.6248], ["Si", 0.6658, 0.3314, 0.6252], ["Si", 0.8345, 0.6676, 0.6262], ["Si", 0.8314, 0.1649, 0.6228], ["C", 0.1654, 0.6633, 0.6096], ["C", 0.3317, 0.9993, 0.6109], ["C", 0.1658, 0.1659, 0.6092], ["C", 0.3339, 0.4998, 0.6111], ["C", 0.5012, 0.8336, 0.6109], ["C", 0.4993, 0.3328, 0.6112], ["C", 0.6681, 0.6662, 0.6107], ["C", 0.8331, 0.999, 0.6098], ["C", 0.6647, 0.1651, 0.61], ["C", 0.8329, 0.5004, 0.6114], ["C", 0.9994, 0.8322, 0.6103], ["C", 0.9978, 0.3313, 0.6092], ["Si", 0.1664, 0.6657, 0.5669], ["Si", 0.3332, 0.0001, 0.5673], ["Si", 0.1667, 0.1665, 0.5666], ["Si", 0.3338, 0.5002, 0.5675], ["Si", 0.5003, 0.8334, 0.5674], ["Si", 0.4998, 0.3333, 0.5677], ["Si", 0.667, 0.6663, 0.5675], ["Si", 0.8331, 0.9997, 0.5668], ["Si", 0.6659, 0.1662, 0.567], ["Si", 0.8331, 0.5004, 0.5676], ["Si", 0.9995, 0.8327, 0.567], ["Si", 0.9995, 0.333, 0.5666], ["C", 0.1667, 0.5, 0.5527], ["C", 0.3333, 0.8333, 0.5527], ["C", 0.1667, 1.0, 0.5527], ["C", 0.3333, 0.3333, 0.5527], ["C", 0.5, 0.6667, 0.5527], ["C", 0.5, 0.1667, 0.5527], ["C", 0.6667, 0.5, 0.5527], ["C", 0.8333, 0.8333, 0.5527], ["C", 0.6667, 1.0, 0.5527], ["C", 0.8333, 0.3333, 0.5527], ["C", 0.0, 0.6667, 0.5527], ["C", 0.0, 0.1667, 0.5527], ["Si", 0.1667, 0.5, 0.5095], ["Si", 0.3333, 0.8333, 0.5095], ["Si", 0.1667, 1.0, 0.5095], ["Si", 0.3333, 0.3333, 0.5095], ["Si", 0.5, 0.6667, 0.5095], ["Si", 0.5, 0.1667, 0.5095], ["Si", 0.6667, 0.5, 0.5095], ["Si", 0.8333, 0.8333, 0.5095], ["Si", 0.6667, 1.0, 0.5095], ["Si", 0.8333, 0.3333, 0.5095], ["Si", 0.0, 0.6667, 0.5095], ["Si", 0.0, 0.1667, 0.5095], ["C", 0.1667, 0.6667, 0.4951], ["C", 0.3333, 0.0, 0.4951], ["C", 0.1667, 0.1667, 0.4951], ["C", 0.3333, 0.5, 0.4951], ["C", 0.5, 0.8333, 0.4951], ["C", 0.5, 0.3333, 0.4951], ["C", 0.6667, 0.6667, 0.4951], ["C", 0.8333, 0.0, 0.4951], ["C", 0.6667, 0.1667, 0.4951], ["C", 0.8333, 0.5, 0.4951], ["C", 0.0, 0.8333, 0.4951], ["C", 0.0, 0.3333, 0.4951], ["Si", 0.1667, 0.6667, 0.4521], ["Si", 0.3333, 0.0, 0.4521], ["Si", 0.1667, 0.1667, 0.4521], ["Si", 0.3333, 0.5, 0.4521], ["Si", 0.5, 0.8333, 0.4521], ["Si", 0.5, 0.3333, 0.4521], ["Si", 0.6667, 0.6667, 0.4521], ["Si", 0.8333, 0.0, 0.4521], ["Si", 0.6667, 0.1667, 0.4521], ["Si", 0.8333, 0.5, 0.4521], ["Si", 0.0, 0.8333, 0.4521], ["Si", 0.0, 0.3333, 0.4521], ["C", 1.0, 0.5, 0.4379], ["C", 0.1667, 0.8333, 0.4379], ["C", 0.0, 0.0, 0.4379], ["C", 0.1667, 0.3333, 0.4379], ["C", 0.3333, 0.6667, 0.4379], ["C", 0.3333, 0.1667, 0.4379], ["C", 0.5, 0.5, 0.4379], ["C", 0.6667, 0.8333, 0.4379], ["C", 0.5, 1.0, 0.4379], ["C", 0.6667, 0.3333, 0.4379], ["C", 0.8333, 0.6667, 0.4379], ["C", 0.8333, 0.1667, 0.4379], ["Si", 1.0, 0.5, 0.3948], ["Si", 0.1667, 0.8333, 0.3948], ["Si", 0.0, 0.0, 0.3948], ["Si", 0.1667, 0.3333, 0.3948], ["Si", 0.3333, 0.6667, 0.3948], ["Si", 0.3333, 0.1667, 0.3948], ["Si", 0.5, 0.5, 0.3948], ["Si", 0.6667, 0.8333, 0.3948], ["Si", 0.5, 1.0, 0.3948], ["Si", 0.6667, 0.3333, 0.3948], ["Si", 0.8333, 0.6667, 0.3948], ["Si", 0.8333, 0.1667, 0.3948], ["C", 0.1667, 0.6667, 0.3804], ["C", 0.3333, 0.0, 0.3804], ["C", 0.1667, 0.1667, 0.3804], ["C", 0.3333, 0.5, 0.3804], ["C", 0.5, 0.8333, 0.3804], ["C", 0.5, 0.3333, 0.3804], ["C", 0.6667, 0.6667, 0.3804], ["C", 0.8333, 0.0, 0.3804], ["C", 0.6667, 0.1667, 0.3804], ["C", 0.8333, 0.5, 0.3804], ["C", 0.0, 0.8333, 0.3804], ["C", 0.0, 0.3333, 0.3804], ["H", 0.1667, 0.6667, 0.3561], ["H", 0.3333, 0.0, 0.3561], ["H", 0.1667, 0.1667, 0.3561], ["H", 0.3333, 0.5, 0.3561], ["H", 0.5, 0.8333, 0.3561], ["H", 0.5, 0.3333, 0.3561], ["H", 0.6667, 0.6667, 0.3561], ["H", 0.8333, 0.0, 0.3561], ["H", 0.6667, 0.1667, 0.3561], ["H", 0.8333, 0.5, 0.3561], ["H", 0.0, 0.8333, 0.3561], ["H", 0.0, 0.3333, 0.3561], ["Si", 0.9996, 0.4994, 0.0012], ["Si", 0.169, 0.8341, 0.9999], ["Si", 0.0003, 0.9997, 0.9989], ["Si", 0.164, 0.3308, 0.9995], ["Si", 0.3323, 0.6655, 0.9992], ["Si", 0.3344, 0.1679, 0.0006], ["Si", 0.4993, 0.5001, 0.9997], ["Si", 0.668, 0.8337, 0.9986], ["Si", 0.5003, 0.0015, 0.9998], ["Si", 0.6692, 0.3377, 0.9995], ["Si", 0.8358, 0.6684, 0.0004], ["Si", 0.8315, 0.1673, 0.0005], ["C", 0.1664, 0.6668, 0.0142], ["C", 0.3334, 0.0009, 0.0143], ["C", 0.1663, 0.1662, 0.0136], ["C", 0.3316, 0.4984, 0.0135], ["C", 0.5006, 0.8332, 0.0131], ["C", 0.5006, 0.3342, 0.0139], ["C", 0.6669, 0.6667, 0.0137], ["C", 0.8343, 0.0005, 0.0135], ["C", 0.666, 0.1685, 0.0141], ["C", 0.8351, 0.5018, 0.0146], ["C", 0.0024, 0.8355, 0.0137], ["C", 0.0004, 0.3337, 0.0145], ["Si", 0.1665, 0.6667, 0.0573], ["Si", 0.3332, 0.0001, 0.0573], ["Si", 0.1663, 0.1664, 0.0571], ["Si", 0.3328, 0.4995, 0.0569], ["Si", 0.5003, 0.8332, 0.0567], ["Si", 0.5002, 0.3334, 0.0571], ["Si", 0.6664, 0.6666, 0.0569], ["Si", 0.8334, 0.9998, 0.0569], ["Si", 0.6663, 0.167, 0.0571], ["Si", 0.8335, 0.5002, 0.0575], ["Si", 0.0005, 0.834, 0.0571], ["Si", 0.0003, 0.3335, 0.0575], ["C", 0.1667, 0.5, 0.0716], ["C", 0.3333, 0.8333, 0.0716], ["C", 0.1667, 1.0, 0.0716], ["C", 0.3333, 0.3333, 0.0716], ["C", 0.5, 0.6667, 0.0716], ["C", 0.5, 0.1667, 0.0716], ["C", 0.6667, 0.5, 0.0716], ["C", 0.8333, 0.8333, 0.0716], ["C", 0.6667, 1.0, 0.0716], ["C", 0.8333, 0.3333, 0.0716], ["C", 0.0, 0.6667, 0.0716], ["C", 0.0, 0.1667, 0.0716], ["Si", 0.1667, 0.5, 0.1147], ["Si", 0.3333, 0.8333, 0.1147], ["Si", 0.1667, 1.0, 0.1147], ["Si", 0.3333, 0.3333, 0.1147], ["Si", 0.5, 0.6667, 0.1147], ["Si", 0.5, 0.1667, 0.1147], ["Si", 0.6667, 0.5, 0.1147], ["Si", 0.8333, 0.8333, 0.1147], ["Si", 0.6667, 1.0, 0.1147], ["Si", 0.8333, 0.3333, 0.1147], ["Si", 0.0, 0.6667, 0.1147], ["Si", 0.0, 0.1667, 0.1147], ["C", 0.1667, 0.6667, 0.1291], ["C", 0.3333, 0.0, 0.1291], ["C", 0.1667, 0.1667, 0.1291], ["C", 0.3333, 0.5, 0.1291], ["C", 0.5, 0.8333, 0.1291], ["C", 0.5, 0.3333, 0.1291], ["C", 0.6667, 0.6667, 0.1291], ["C", 0.8333, 0.0, 0.1291], ["C", 0.6667, 0.1667, 0.1291], ["C", 0.8333, 0.5, 0.1291], ["C", 0.0, 0.8333, 0.1291], ["C", 0.0, 0.3333, 0.1291], ["Si", 0.1667, 0.6667, 0.1721], ["Si", 0.3333, 0.0, 0.1721], ["Si", 0.1667, 0.1667, 0.1721], ["Si", 0.3333, 0.5, 0.1721], ["Si", 0.5, 0.8333, 0.1721], ["Si", 0.5, 0.3333, 0.1721], ["Si", 0.6667, 0.6667, 0.1721], ["Si", 0.8333, 0.0, 0.1721], ["Si", 0.6667, 0.1667, 0.1721], ["Si", 0.8333, 0.5, 0.1721], ["Si", 0.0, 0.8333, 0.1721], ["Si", 0.0, 0.3333, 0.1721], ["C", 1.0, 0.5, 0.1863], ["C", 0.1667, 0.8333, 0.1863], ["C", 0.0, 0.0, 0.1863], ["C", 0.1667, 0.3333, 0.1863], ["C", 0.3333, 0.6667, 0.1863], ["C", 0.3333, 0.1667, 0.1863], ["C", 0.5, 0.5, 0.1863], ["C", 0.6667, 0.8333, 0.1863], ["C", 0.5, 1.0, 0.1863], ["C", 0.6667, 0.3333, 0.1863], ["C", 0.8333, 0.6667, 0.1863], ["C", 0.8333, 0.1667, 0.1863], ["Si", 1.0, 0.5, 0.2294], ["Si", 0.1667, 0.8333, 0.2294], ["Si", 0.0, 0.0, 0.2294], ["Si", 0.1667, 0.3333, 0.2294], ["Si", 0.3333, 0.6667, 0.2294], ["Si", 0.3333, 0.1667, 0.2294], ["Si", 0.5, 0.5, 0.2294], ["Si", 0.6667, 0.8333, 0.2294], ["Si", 0.5, 1.0, 0.2294], ["Si", 0.6667, 0.3333, 0.2294], ["Si", 0.8333, 0.6667, 0.2294], ["Si", 0.8333, 0.1667, 0.2294], ["C", 0.1667, 0.6667, 0.2438], ["C", 0.3333, 0.0, 0.2438], ["C", 0.1667, 0.1667, 0.2438], ["C", 0.3333, 0.5, 0.2438], ["C", 0.5, 0.8333, 0.2438], ["C", 0.5, 0.3333, 0.2438], ["C", 0.6667, 0.6667, 0.2438], ["C", 0.8333, 0.0, 0.2438], ["C", 0.6667, 0.1667, 0.2438], ["C", 0.8333, 0.5, 0.2438], ["C", 0.0, 0.8333, 0.2438], ["C", 0.0, 0.3333, 0.2438], ["H", 0.1667, 0.6667, 0.2681], ["H", 0.3333, 0.0, 0.2681], ["H", 0.1667, 0.1667, 0.2681], ["H", 0.3333, 0.5, 0.2681], ["H", 0.5, 0.8333, 0.2681], ["H", 0.5, 0.3333, 0.2681], ["H", 0.6667, 0.6667, 0.2681], ["H", 0.8333, 0.0, 0.2681], ["H", 0.6667, 0.1667, 0.2681], ["H", 0.8333, 0.5, 0.2681], ["H", 0.0, 0.8333, 0.2681], ["H", 0.0, 0.3333, 0.2681], ["Sn", 0.566, 0.6367, 0.8033], ["Sn", 0.9839, 0.7397, 0.8721], ["O", 0.6672, 0.3225, 0.6621], ["O", 0.9361, 0.8783, 0.8896], ["O", 0.683, 0.8366, 0.9615], ["O", 0.2358, 0.1319, 0.8182], ["O", 0.3019, 0.3547, 0.9054], ["O", 0.3296, 0.679, 0.6619], ["O", 0.0039, 0.9978, 0.9603], ["O", 0.4581, 0.6686, 0.836], ["O", 0.1592, 0.8356, 0.8478], ["Hf", 0.9656, 0.315, 0.9327], ["O", 0.5019, 0.6823, 0.7215], ["Sn", 0.0562, 0.618, 0.7493], ["O", 0.0541, 0.2968, 0.8628], ["O", 0.0497, 0.1569, 0.7753], ["Sn", 0.435, 0.3113, 0.8137], ["O", 0.7385, 0.1648, 0.8542], ["O", 0.3226, 0.2183, 0.7301], ["O", 0.0001, 0.9986, 0.6611], ["O", 0.4928, 0.4966, 0.9624], ["O", 0.6137, 0.4998, 0.8225], ["Sn", 0.8735, 0.0985, 0.8711], ["O", 0.1572, 0.9654, 0.7636], ["O", 0.3115, 0.1692, 0.6622], ["O", 0.1657, 0.6372, 0.7103], ["O", 0.672, 0.0055, 0.7085], ["Hf", 0.2057, 0.2034, 0.696], ["O", 0.5023, 0.2412, 0.7776], ["O", 0.5275, 0.0771, 0.9028], ["Hf", 0.9311, 0.909, 0.7593], ["O", 0.1844, 0.8338, 0.9618], ["O", 0.1862, 0.5867, 0.8406], ["O", 0.8108, 0.0154, 0.7547], ["O", 0.2996, 0.3729, 0.8376], ["O", 0.1477, 0.318, 0.66], ["O", 0.4126, 0.4488, 0.7801], ["O", 0.1437, 0.3112, 0.9613], ["O", 0.3197, 0.6557, 0.9622], ["Sn", 0.091, 0.427, 0.6921], ["Hf", 0.4967, 0.5186, 0.9189], ["O", 0.8429, 0.6831, 0.6648], ["O", 0.7256, 0.2039, 0.7792], ["Sn", 0.8457, 0.0065, 0.6905], ["O", 0.1563, 0.8126, 0.6608], ["Hf", 0.0945, 0.2162, 0.8192], ["O", 0.2709, 0.4211, 0.7075], ["O", 0.6851, 0.834, 0.6625], ["O", 0.8796, 0.4938, 0.7758], ["O", 0.3131, 0.8237, 0.9101], ["Hf", 0.339, 0.8317, 0.6917], ["Sn", 0.1778, 0.1758, 0.9321], ["O", 0.9291, 0.0363, 0.8351], ["Sn", 0.6767, 0.1825, 0.6895], ["Sn", 0.3575, 0.0109, 0.9344], ["O", 0.7143, 0.6588, 0.9155], ["Hf", 0.6819, 0.363, 0.7496], ["O", 0.8204, 0.3453, 0.9095], ["O", 0.994, 0.3343, 0.8044], ["O", 0.8022, 0.8187, 0.7132], ["O", 0.0399, 0.0125, 0.7156], ["Sn", 0.1692, 0.6591, 0.9357], ["O", 0.8367, 0.1811, 0.9638], ["O", 0.9928, 0.4819, 0.6616], ["Hf", 0.8281, 0.8705, 0.9288], ["O", 0.5781, 0.9127, 0.7967], ["O", 0.2424, 0.9396, 0.7079], ["O", 0.886, 0.5449, 0.8507], ["O", 0.8211, 0.1536, 0.6609], ["O", 0.3924, 0.6816, 0.7755], ["O", 0.6932, 0.7569, 0.7707], ["O", 0.3275, 0.1632, 0.9625], ["O", 0.4938, 0.001, 0.6631], ["O", 0.1413, 0.6954, 0.7916], ["Hf", 0.2517, 0.4795, 0.8691], ["O", 0.136, 0.4895, 0.91], ["O", 0.9466, 0.8324, 0.8001], ["O", 0.0006, 0.4953, 0.9624], ["O", 0.9879, 0.65, 0.9127], ["O", 0.4232, 0.8969, 0.7353], ["Sn", 0.9921, 0.5129, 0.8172], ["O", 0.6792, 0.3565, 0.9626], ["Sn", 0.0234, 0.8357, 0.6918], ["Sn", 0.5925, 0.8702, 0.7505], ["O", 0.4359, 0.6489, 0.8962], ["O", 0.2285, 0.0492, 0.909], ["O", 0.5378, 0.2229, 0.8396], ["O", 0.4963, 0.0063, 0.9629], ["O", 0.5541, 0.189, 0.7224], ["Sn", 0.158, 0.9215, 0.8078], ["O", 0.9681, 0.7281, 0.7322], ["O", 0.5115, 0.5088, 0.6631], ["O", 0.9727, 0.1359, 0.914], ["O", 0.8499, 0.6775, 0.9632], ["O", 0.3681, 0.9645, 0.7976], ["Sn", 0.5888, 0.0923, 0.8138], ["O", 0.1106, 0.4515, 0.751], ["O", 0.5956, 0.3959, 0.9045], ["O", 0.9956, 0.219, 0.7103], ["O", 0.6538, 0.5007, 0.7253], ["Hf", 0.3583, 0.0633, 0.7458], ["Sn", 0.4993, 0.8657, 0.889], ["Sn", 0.3335, 0.5154, 0.7469], ["O", 0.8342, 0.3325, 0.7231], ["Hf", 0.3536, 0.7645, 0.8142], ["O", 0.7105, 0.9355, 0.8975], ["Sn", 0.6413, 0.6355, 0.6953], ["Hf", 0.918, 0.2365, 0.7595], ["O", 0.4653, 0.9167, 0.8485], ["Sn", 0.7861, 0.5134, 0.9322], ["Hf", 0.642, 0.2587, 0.8808]]}, "definitions": "The barrier for holes is the channel's valence edge less the insulator's, and that for electrons is the insulator's conduction edge less the channel's. By our own rule, the glass's valence edge passes over one filled level for every 20 anions, which in oxides usually puts it 0.2 to 0.7 eV under the highest, and with nitrogen can put it further. Its conduction edge passes over up to as many empty levels that are spread over fewer than ten atoms.", "run_times": ["r²SCAN and HSE06 on the channel's crystal (8 atoms): 8 s on 16 vCPUs (Intel Xeon).", "melt, quench and vibrations of the glass with PET-MAD, 6 runs (105 atoms): 1,326 to 1,436 s each on 4 vCPUs (Intel Xeon).", "r²SCAN relaxation of the glass in the DFT code, 6 runs (105 atoms): 171 to 917 s each on 16 vCPUs (AMD EPYC, Intel Xeon).", "levels of the glass in the DFT code, once with HSE06 and twice with dielectric-dependent PBE0, 6 runs (105 atoms): 366 to 795 s each on 16 vCPUs (AMD EPYC, Intel Xeon).", "melt and quench of the insulator on the channel with PET-MAD, 10 runs (279 atoms): 666 to 2,263 s each on 16 vCPUs (AMD EPYC, Intel Xeon).", "r²SCAN relaxation of the stack in the DFT code, 10 runs (375 atoms): 201 to 665 s each on 16 vCPUs (AMD EPYC, Intel Xeon)."]}